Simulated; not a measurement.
{"formula": "V2CoNi", "space_group": "P4/mmm", "property": "magnetic ground state among collinear orders", "method": {"name": "r²SCAN", "program": "dft", "known_error": "On metals of V to Ni other than oxides and halides in our tests, it told rightly whether a magnet has a net moment or is an antiferromagnet in 82 of 96, made strong magnets' net moments 14% too large on average, and gave moments to 13 of 22 that have no magnetic order. Its competing phases and elements may have used any of our builds. Put on one zero, their energies agreed within 0.13 meV per atom in nine of ten, but about one magnetic run in fifty ended in another state."}, "notes": ["The moments are spins alone, and a site's is that within a sphere whose radius is about 0.4 of its atom's shortest bond.", "r²SCAN puts the magnetic metals Cr, Fe and Co too low in energy beside many of their compounds, so one that has been made can seem unstable, most of all where that element is among its competing phases.", "Plain r²SCAN's moments in the antiferromagnetic metals that we tested were about right where the measured ones are large, but 1 to 2 μB too high where those are about 2 μB or less. Plain r²SCAN also gives moments, small or large, to many metals that have no magnetic order."], "caution": "Some of these results are doubtful; see the notes after them.", "values": {"magnetic_order": "antiferromagnetic", "kind_of_order_is_decided_in_this_method": true, "net_moment_μB_per_formula_unit": 0.0, "site_moments_μB": {"Co": [1.04, -1.04], "Ni": [0.17, -0.17]}, "list_of_orders": [{"order": "the ground state's order (spins opposed in none of the Co–Co pairs at 3.57 Å and all at 3.60 Å)", "energy_meV_per_magnetic_atom": -54}, {"order": "weak moments (0.1 μB on Co)", "energy_meV_per_magnetic_atom": -1.8}, {"order": "no moments", "energy_meV_per_magnetic_atom": 0}]}, "structure": {"cell": {"a": 3.6, "c": 3.58}, "sites": [["V", "2e", 0, 0.5, 0.5], ["Co", "1a", 0, 0, 0], ["Ni", "1c", 0.5, 0.5, 0]], "relaxed_in": "r²SCAN", "starting_structure": "a calculated one from the Alexandria database"}, "ground_state": {"method": "r²SCAN", "program": "dft", "energy_above_hull_meV_per_atom": 63}, "notes_on_the_results": {"notes": ["By their coarse meshes of k-points, the list's energies can be several meV off.", "Spins are opposed in all of the Co–Co pairs at 3.58 Å and in none at 3.60 Å. The spins form alternating (001) layers, 3.6 Å apart.", "This is the lowest state found from ten collinear starts. The list's distances and energies, per Co, are from rougher runs with fewer k-points, on the structure relaxed from parallel spins. With the two compared states relaxed and with the full k-points, this state lies 61 meV per Co below the state without moments."]}}